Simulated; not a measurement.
{"formula": "BaFe2(PO4)2", "space_group": "P1", "property": "relaxed structure and formation energy", "method": {"name": "r²SCAN+U (U = 2.5 eV on Fe)", "program": "dft", "known_error": "On oxides and halides with a U in our tests, it missed measured formation enthalpies by 0.03 eV per atom and volumes by 1% on average. Its competing phases and elements may have used one too. Put on one zero, their energies agreed within 0.13 meV per atom in nine of ten, but about one magnetic run in fifty ended in another state."}, "notes": ["A learned potential took the relaxation's first steps, and DFT finished it. No distortion of lower symmetry was looked for, except any that an order of spins or orbitals brings, so the crystal may be unstable against one.", "The hull is built from a list of measured and predicted phases of these elements, in the same method. Most of those were relaxed by a learned potential and then loosely by DFT, which in a few left the potential's cell as it was.", "The energies of the metals with a U, and of O₂, F₂ and Cl₂, each have a shift that is fitted to measured formation enthalpies.", "A label such as Fe1 counts that element's sites, in the structure's order.", "The formation energy is relative to bcc Ba, Fe's fitted energy, black P (measured enthalpies usually start from red P or else from white P, which lies higher) and O₂'s fitted energy.", "Its gap is called direct or indirect in the zone of the magnetic cell, which is twice as large as the crystal's primitive cell and folds its bands.", "In our tests on oxides, the gap in r²SCAN with a U missed measured ones by 0.5 eV on average, and was about as often too wide as too narrow.", "r²SCAN+U can choose the wrong magnetic order, or give one to a crystal that really has none.", "With a U, an order of the d orbitals can distort a crystal far more than it really does."], "caution": "Some of these results are doubtful; see the notes after them.", "values": {"formation_energy_eV_per_atom": -2.533, "energy_above_hull_meV_per_atom": 0, "band_gap_eV": 3.09, "gap_is_direct": true, "least_direct_gap_eV": 3.09, "density_g_per_cm3": 4.51, "volume_Å3_per_atom": 12.43, "magnetic_order": "antiferromagnetic", "kind_of_order_is_decided_in_this_method": true, "net_moment_μB_per_formula_unit": 0.0, "dimensions_of_bonding": 3, "is_polar": true, "nearest_neighbours_Å": {"P–O": 1.51, "Fe–O": 2.06, "Ba–O": 2.86}, "neighbours": {"Ba": "12 O at 2.86 to 3.22 Å", "Fe1 and Fe2": "6 O at 2.06 to 2.20 Å and 2 Fe at 2.79 to 2.80 Å [FeO₆ octahedron, angles 84 to 100°]", "P1 and P2": "4 O at 1.51 to 1.56 Å", "O1, O2, O4, O5, O7 and O8": "1 P at 1.55 to 1.56 Å, 2 Fe at 2.06 to 2.20 Å and 1 Ba at 3.07 to 3.22 Å", "O3 and O6": "1 P at 1.51 Å and 3 Ba at 2.86 to 2.92 Å"}, "shortest_distances_of_other_pairs_Å": {"Ba–P": 3.51, "Ba–Fe": 3.99}, "lowest_mixture_of_other_formulas": [{"formula": "Fe3(PO4)2", "space_group": "P2_1/c", "share_of_atoms": 0.667, "formation_energy_eV_per_atom": -2.156, "structure_is_from": "the Materials Project"}, {"formula": "Ba3(PO4)2", "space_group": "R-3m", "share_of_atoms": 0.333, "formation_energy_eV_per_atom": -3.242, "structure_is_from": "the Materials Project"}], "energy_above_that_mixture_meV_per_atom": -15}, "measured": ["Measured on BaFe2(PO4)2 (R-3): optical gap 1.5 eV (optical spectroscopy)."], "structure": {"cell": {"a": 4.882, "b": 4.886, "c": 8.27, "alpha": 73.25, "beta": 73.7, "gamma": 60.16}, "sites": [["Ba", "1a", 0, 0, 0], ["Fe", "1a", 0.1728, 0.1665, 0.4898], ["Fe", "1a", 0.8265, 0.8405, 0.5106], ["P", "1a", 0.4232, 0.4301, 0.7279], ["P", "1a", 0.5822, 0.5793, 0.2728], ["O", "1a", 0.1552, 0.4438, 0.6528], ["O", "1a", 0.2579, 0.853, 0.3394], ["O", "1a", 0.3497, 0.3614, 0.9215], ["O", "1a", 0.4347, 0.7568, 0.6679], ["O", "1a", 0.5769, 0.2495, 0.3419], ["O", "1a", 0.6369, 0.6411, 0.0791], ["O", "1a", 0.7536, 0.1609, 0.665], ["O", "1a", 0.8579, 0.5733, 0.3352]], "relaxed_in": "r²SCAN+U (U = 2.5 eV on Fe)", "before_relaxation": {"source": "a calculated one from the Materials Project", "space_group": "P-1", "cell": {"a": 4.827, "b": 4.923, "c": 8.476, "alpha": 74.33, "beta": 75.18, "gamma": 60.68}, "sites": [["Ba", "1a", 0, 0, 0], ["Fe", "2i", 0.1805, 0.1437, 0.4934], ["P", "2i", 0.4213, 0.4277, 0.7233], ["O", "2i", 0.148, 0.4422, 0.649], ["O", "2i", 0.2496, 0.8471, 0.3357], ["O", "2i", 0.3548, 0.364, 0.9128], ["O", "2i", 0.4357, 0.7514, 0.6638]]}}, "notes_on_the_results": {"notes": ["The crystal's relaxation began in space group P-1 with 13 atoms in the primitive cell, and didn't keep that symmetry.", "Through its 12 O, Ba shares faces with 2 Fe, edges with 6 Ba and 6 P, and corners with 6 Fe. Through its 6 O, each Fe shares a face with 1 Ba, edges with 3 Fe, and corners with 3 Ba and 6 P. Through its 4 O, each P shares edges with 3 Ba, and corners with 6 Fe.", "Another structure of this formula, one from the Materials Project in space group R-3, lies 2 meV per atom above the crystal, which counts as a tie, and has nearly the same volume.", "Occupations of the d shells' natural orbitals, out of 1 for each spin, with U = 2.5 eV on Fe: Fe1, majority 1.00 × 3, 0.99 × 2 and minority 0.97, 0.11, 0.08, 0.05, 0.04; Fe2, majority 1.00 × 3, 0.99 × 2 and minority 0.97, 0.11, 0.08, 0.05, 0.04.", "The electrons with a U may settle in several states, and this is the lowest that a search found in this cell. The orbitals with a U have less symmetry than the starting structure, and the atoms were free to follow."]}, "run_times": {"relaxation_and_ground_state": ["r²SCAN+U single point, 24 runs: from 8 s (13 atoms, 32 k-points, light settings) to 51 s (26 atoms, 16 k-points, spin-polarised, light settings) on 4 vCPUs (AMD EPYC), summing to 12 min.", "r²SCAN+U search for the lowest filling of the orbitals, 3 runs (spin-polarised, light settings): from 39 s to 2.2 min (both of those: 13 atoms, 18 k-points) on 4 vCPUs (AMD EPYC), summing to 4.2 min.", "r²SCAN+U relaxation, 5 runs (spin-polarised): from 22 s (13 atoms, 60 k-points, 2 steps) to 89 s (26 atoms, 36 k-points, 8 steps) on 16 vCPUs, summing to 4.9 min.", "r²SCAN+U single point with band energies, 2 runs (26 atoms, 128 k-points, spin-polarised): 1.7 min (bands at 24 k-points) and 3.5 min (bands at 136 k-points) on 16 vCPUs.", "Together these used 3.8 vCPU-hours."]}}